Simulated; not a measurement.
{"formula": "YVB4", "space_group": "Pbam", "property": "plasma frequency and Fermi velocity", "method": {"name": "r²SCAN", "program": "The DFT code and BoltzTraP2 26.3.1", "known_error": "In our tests on 28 metals, its plasma frequencies missed the measured ones by 13% in the median and were mostly too high, most of all in the magnets Fe and FeSn, at 1.7 and 2.6 times the measured."}, "notes": ["BoltzTraP2 interpolated the bands from 1008 irreducible k-points. The sums over the Fermi surface are at 300 K, without spin–orbit coupling. The plasma frequency is Drude's, unscreened. All electrons are taken to have one mean free path λ, which isn't calculated. Correlations that make electrons heavier are left out."], "structure": {"cell": {"a": 6.004, "b": 11.62, "c": 3.439}, "sites": [["Y", "4g", 0.1239, 0.1515, 0], ["V", "4g", 0.1266, 0.4174, 0], ["B", "4h", 0.0233, 0.6918, 0.5], ["B", "4h", 0.1144, 0.5473, 0.5], ["B", "4h", 0.1364, 0.9675, 0.5], ["B", "4h", 0.2146, 0.8147, 0.5]], "relaxed_in": "r²SCAN", "starting_structure": "a calculated one from the Materials Project"}, "values": {"plasma_frequency_eV": 1.82, "rms_fermi_velocity_1e5_m_per_s": 2.76, "resistivity_times_mean_free_path_1e-16_ohm_m2": 44.1, "lowest_plasma_frequency_eV": 1.41, "highest_plasma_frequency_eV": 2.24, "resistivity_times_mean_free_path_along_best_axis_1e-16_ohm_m2": 32.8, "resistivity_times_mean_free_path_along_worst_axis_1e-16_ohm_m2": 73.6}, "ground_state": {"method": "r²SCAN", "program": "dft", "energy_above_hull_meV_per_atom": 0, "magnetic_order": "none"}, "notes_on_the_results": {"notes": ["The plasma frequency is 2.24 eV along c, 1.73 along b and 1.41 along a, with a root mean square of 1.82.", "The resistivity times λ is 32.8 × 10⁻¹⁶ Ω m² along c, 41.7 along b and 73.6 along a, with a harmonic mean of 44.1."]}, "run_times": {"this_property": ["r²SCAN single point with band energies, 7 runs (24 atoms, 210 k-points): from 15 s (bands at 66 k-points) to 96 s (bands at 1,008 k-points) on 16 vCPUs, summing to 3.8 min.", "BoltzTraP2, band interpolation and Boltzmann transport, 4 runs (24 atoms, 6 bands): from 3 s (66 irreducible k-points) to 6 s (1,008 irreducible k-points) on 4 vCPUs (AMD EPYC), summing to 16 s.", "Together these used 62 vCPU-minutes."]}}